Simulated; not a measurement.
{"formula": "K3CeNb2O8", "space_group": "P-3m1", "property": "relaxed structure and formation energy", "method": {"name": "r²SCAN+U (U = 1 eV on Ce)", "program": "dft", "known_error": "On oxides and halides of Ce and uranium in our tests, it missed measured formation enthalpies by 0.04 eV per atom on average."}, "notes": ["A learned potential took the relaxation's first steps, and DFT finished it. No distortion of lower symmetry was looked for, except any that an order of spins or orbitals brings, so the crystal may be unstable against one.", "The hull is built from a list of measured and predicted phases of these elements, in the same method. Most of those were relaxed by a learned potential and then loosely by DFT, which in a few left the potential's cell as it was.", "The energies of the metals with a U, and of O₂, F₂ and Cl₂, each have a shift that is fitted to measured formation enthalpies.", "A label such as K1 counts that element's sites, in the structure's order.", "The formation energy is relative to bcc K, Ce's fitted energy, bcc Nb and O₂'s fitted energy.", "Our list of phases has no other structure of this formula, so none was compared.", "The electrons with a U may settle in several states, and this is the lowest that a search found in this cell. The moment on Ce is the spin alone, without the orbital moment, which opposes the spin and is usually larger.", "In our tests on UO₂, CeO₂ and CeF₃, the gap in r²SCAN+U was about 1 to 3 eV too narrow (against the measured gaps in Chen and Kaltsoyannis, J. Phys. Chem. C 126, 11426, 2022; Lukens et al., Chemical Science, 2023; and Itoh et al., Journal of Luminescence, 2009).", "r²SCAN+U can choose the wrong magnetic order, or give one to a crystal that really has none."], "caution": "Some of these results are doubtful; see the notes after them.", "structure": {"cell": {"a": 6.234, "c": 7.705}, "sites": [["K", "1a", 0, 0, 0], ["K", "2d", "1/3", "2/3", 0.3352], ["Ce", "1b", 0, 0, 0.5], ["Nb", "2d", "1/3", "2/3", 0.7815], ["O", "2d", "1/3", "2/3", 0.0139], ["O", "6i", 0.173, 0.827, 0.6892]], "relaxed_in": "r²SCAN+U (U = 1 eV on Ce)", "before_relaxation": {"source": "a calculated one, made by putting other elements into a structure from the Materials Project or the Crystallography Open Database and relaxing it with the learned potential PET-OMat", "space_group": "P-3m1", "cell": {"a": 6.327, "c": 7.846}, "sites": [["K", "1a", 0, 0, 0], ["K", "2d", "1/3", "2/3", 0.3257], ["Ce", "1b", 0, 0, 0.5], ["Nb", "2d", "1/3", "2/3", 0.774], ["O", "2d", "1/3", "2/3", 0.006], ["O", "6i", 0.172, 0.828, 0.6845]]}}, "values": {"formation_energy_eV_per_atom": -2.889, "energy_above_hull_meV_per_atom": 44, "band_gap_eV": 1.77, "gap_is_direct": true, "least_direct_gap_eV": 1.77, "density_g_per_cm3": 3.66, "volume_Å3_per_atom": 18.52, "magnetic_order": "ferromagnetic", "kind_of_order_is_decided_in_this_method": false, "net_moment_μB_per_formula_unit": 1.0, "dimensions_of_bonding": 3, "is_polar": false, "nearest_neighbours_Å": {"Nb–O": 1.79, "Ce–O": 2.37, "K–O": 2.48}, "neighbours": {"K1": "12 O (6 at 3.04 and 6 at 3.60 Å)", "K2": "10 O (1 at 2.48, 6 at 3.12 and 3 at 3.23 Å)", "Ce": "6 O at 2.37 Å [CeO₆ octahedron, angles 86 to 94°]", "Nb": "4 O (1 at 1.79 and 3 at 1.87 Å) [NbO₄ tetrahedron]", "O1": "1 Nb at 1.79 Å and 4 K (1 at 2.48 and 3 at 3.60 Å)", "O2": "1 Nb at 1.87 Å, 1 Ce at 2.37 Å and 4 K (1 at 3.04, 2 at 3.12 and 1 at 3.23 Å)"}, "shortest_distances_of_other_pairs_Å": {"K–Nb": 3.44, "K–Ce": 3.82}, "lowest_mixture_of_other_formulas": [{"formula": "KNbO3", "space_group": "R3m", "share_of_atoms": 0.357, "formation_energy_eV_per_atom": -2.866, "structure_is_from": "the Materials Project"}, {"formula": "KCe2NbO6", "space_group": "C2/m", "share_of_atoms": 0.357, "formation_energy_eV_per_atom": -3.373, "structure_is_by_analogy": true}, {"formula": "K3NbO4", "space_group": "P-1", "share_of_atoms": 0.286, "formation_energy_eV_per_atom": -2.467, "structure_is_by_analogy": true}], "energy_above_that_mixture_meV_per_atom": 44}, "notes_on_the_results": {"notes": ["The lowest orders that were compared lie within 1 meV per magnetic atom of each other, so in this method the crystal would order only below about 10 K, if at all, unless other pairs of spins couple more strongly.", "Through its 6 O, Ce shares corners with 6 Nb. Through its 4 O, Nb shares corners with 3 Ce. That count leaves out K.", "The magnetic order is undecided, since the lowest states are too close to rank with confidence.", "Occupations of the f shells' natural orbitals, out of 1 for each spin, with U = 1 eV on Ce: Ce, majority 1.00, 0.04 × 2, 0.03, 0.01 × 3 and minority 0.03 × 2, 0.02, 0.01 × 3, 0.00.", "The band gap is direct, at Γ. Both edges of the gap belong to the majority spin. The valence bands are as high at K, to within 0.01 eV."]}, "run_times": {"relaxation_and_ground_state": ["The learned potential PET-MAD, first guess at the structure, which DFT may not use (14 atoms): 11 s on 4 vCPUs (AMD EPYC).", "r²SCAN+U single point, 9 runs: from 11 s (14 atoms, 36 k-points, light settings) to 81 s (14 atoms, 144 k-points, spin-polarised) on 4 vCPUs (Intel Xeon), summing to 4.8 min.", "r²SCAN+U single point, 3 runs (28 atoms, spin-polarised): from 13 s (18 k-points, light settings) to 37 s (32 k-points, light settings) on 16 vCPUs, summing to 82 s.", "r²SCAN+U search for the lowest filling of the orbitals, 2 runs (14 atoms, 18 k-points, spin-polarised, light settings): 16 to 19 s each on 4 vCPUs (Intel Xeon).", "r²SCAN+U relaxation (14 atoms, 36 k-points, spin-polarised, 7 steps): 44 s on 16 vCPUs (Intel Xeon).", "r²SCAN+U single point with band energies, 2 runs (14 atoms, 144 k-points, spin-polarised): 17 s (bands at 7 k-points) and 28 s (bands at 39 k-points) on 16 vCPUs (Intel Xeon).", "Together these used 68 vCPU-minutes."]}}